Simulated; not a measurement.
{"formula": "Ba2GeS4", "space_group": "Pnma", "property": "point defect", "of": {"defect": "Sb on Ge's site"}, "method": {"name": "DD-RSH-CAM supercell at one k-point, with the atoms held where r²SCAN+rVV10 left them after a search in PBEsol, and corrected for its size", "program": "VASP 6.6.1, with our DFT code for the band gap and the permittivities, and pydefect 0.10.1 for the correction", "known_error": "Seventeen donors' levels were 0.19 eV from measured ones on average, but the six deeper than 0.1 eV were 0.4 off and the worst 1.7."}, "notes": ["Charges from +1 to −1 were calculated, in a supercell of 56 atoms whose images lie 11.3 Å apart. There, at one mean-value k-point, away from Γ, VASP relaxed twelve defect structures with PBEsol, and then, with r²SCAN+rVV10, the best at each charge that the defect held. A relaxation stops, often at its first step in the second functional, once it is predicted to gain under 4 meV more in the first or 8 meV in the second, and that gain is counted. One that runs out of steps may have up to 50 meV left. The size correction (after Kumagai and Oba) uses a static permittivity of 13 to 21 by axis.", "Only the nearest neighbours are listed, so longer bonds may be left out.", "The remaining notes are on the crystal's structure and ground state.", "A real form can lie above another if it is made at high pressure or temperature. DFT can also misrank two forms, as r²SCAN puts rutile above anatase, and hcp Co above bcc.", "The gap in r²SCAN+rVV10 is typically 20 to 30% too narrow, by our tests."], "caution": "Some of these results are doubtful; see the notes after them.", "values": {"host_band_gap_eV": 4.08, "stable_charges": [1, -1], "transition_levels": [{"charges": "+1/-1", "above_valence_band_eV": 2.06, "below_conduction_band_eV": 2.02}]}, "structure": {"cell": {"a": 8.963, "b": 6.831, "c": 12.279}, "sites": [["Ba", "4c", 0.0186, 0.25, 0.1704], ["Ba", "4c", 0.3738, 0.25, 0.9179], ["Ge", "4c", 0.2725, 0.25, 0.5754], ["S", "4c", 0.0161, 0.25, 0.9048], ["S", "4c", 0.1877, 0.25, 0.4062], ["S", "8d", 0.1743, 0.5131, 0.6471]], "relaxed_in": "r²SCAN+rVV10", "starting_structure": "a measured one from the Crystallography Open Database"}, "ground_state": {"method": "r²SCAN+rVV10", "program": "our DFT code", "energy_above_hull_meV_per_atom": 15, "magnetic_order": "none"}, "notes_on_the_results": {"notes": ["The perfect crystal gains by a distortion that a defect or a carrier set off in another calculation, so it is probably unstable at 0 K, and these numbers are for the undistorted form.", "VASP then ran DD-RSH-CAM on three of the defect's structures and on the perfect cell, with the atoms held. Those are the states that were stable in r²SCAN or might become so, and the hybrid hasn't tested any other charge. The valence-band top is the perfect cell's highest level, moved by r²SCAN's step from its k-point to the true top, and the gap of 4.1 eV is DD-RSH-CAM's by our DFT code. DD-RSH-CAM's share of exact exchange falls from 100% at short range to 20% at long range, which is the inverse of the crystal's electronic permittivity, and is half way between at 0.4 Å.", "As the Fermi level rises through the gap, the defect's charge goes from +1 to −1. (+1/−1) lies 2.06 eV above the valence-band top and 2.02 eV below the conduction-band bottom. It takes more than one electron at once (negative U), and there the charge 0 lies 0.53 eV higher.", "Counting from the valence-band top, the study from r²SCAN+rVV10's energies, in HSE06's gap of 3.4 eV, has (+1/−1) at 1.59 eV. That puts (+1/−1) 1.78 eV below HSE06's conduction-band bottom.", "At a charge of +1, it has 3 S at 2.36 to 2.50 Å, where Ge had 4 S at 2.19 to 2.21 Å (of which 1 S is now 3.54 Å away), and lies 1.3 Å off the site, and one S atom has moved 1.5 Å off its site, and two S have formed a bond of 2.06 Å. At a charge of −1, it has 3 S at 2.38 to 2.43 Å, where Ge had 4 S at 2.19 to 2.21 Å (of which 1 S is now 3.97 Å away), and lies 1.6 Å off the site.", "At a charge of +1, DD-RSH-CAM leaves a force of 1.2 eV/Å, net of any in the perfect cell, on an atom, so that state might gain up to some tenths of an eV by relaxing.", "The remaining notes are on the crystal's structure and ground state.", "The crystal lies 15 meV per atom above another structure of this formula, one built by analogy with a form of Sr₂GeS₄, in space group P2_1/m."]}, "run_times": {"this_property": ["Our DFT code, r²SCAN DFPT permittivity and Born charges with their ground state (28 atoms, 24 k-points, further k-points of its own for the field's response): 2.8 min on 16 vCPUs (AMD EPYC).", "Our DFT code, RPA@r²SCAN dielectric matrix at one q-point with its ground state (28 atoms, 2 k-points, 3,136 empty bands, 100 eV screening cutoff): 6.1 min on 16 vCPUs (AMD EPYC).", "Our DFT code, DD-RSH-CAM single point (28 atoms, 18 k-points): 3.7 min on 32 vCPUs (AMD EPYC).", "Our DFT code, DD-RSH-CAM's screened stand-in single point with band energies (28 atoms, 18 k-points, bands at 1 k-point): 5.1 min on 32 vCPUs (AMD EPYC).", "Our DFT code, r²SCAN single point (28 atoms, 18 k-points): 24 s on 4 vCPUs (AMD EPYC).", "Our DFT code, r²SCAN single point (28 atoms, 48 k-points): 8 s on 16 vCPUs (AMD EPYC).", "Our DFT code, r²SCAN single point with band energies, 2 runs (28 atoms, 18 k-points): 13 s (bands at 19 k-points) and 22 s (bands at 44 k-points) on 16 vCPUs (AMD EPYC).", "Our DFT code, HSE06 single point with band energies (28 atoms, 18 k-points, bands at 1 k-point): 3.6 min on 32 vCPUs (AMD EPYC).", "Our DFT code, r²SCAN single point with band energies (28 atoms, 32 k-points, bands at 4 k-points): 14 s on 16 vCPUs (AMD EPYC).", "Our DFT code, r²SCAN DFPT Γ-point phonons, permittivity and Born charges with their ground state (28 atoms, 24 k-points, further k-points of its own for the field's response): 3.8 min on 16 vCPUs (AMD EPYC).", "pydefect, finite-size charge corrections, 13 runs: 2 to 3 s each on 4 vCPUs (AMD EPYC), summing to 33 s.", "Its runs, timed or not, include those on the perfect crystal, and the semilocal search for the defect's structures."]}}